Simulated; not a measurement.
{"formula": "Fr3Ca2H7", "space_group": "I4/mmm", "property": "relaxed structure and formation energy", "method": {"name": "r²SCAN", "program": "dft", "known_error": "On compounds other than oxides and halides in our tests, it missed measured formation enthalpies by 0.06 eV per atom and volumes by 1.6% on average."}, "notes": ["The values with spin–orbit coupling rest on a further run, with no atom moved. All the others leave it out.", "The hull is built from a list of measured and predicted phases of these elements, in the same method. Most of those were relaxed by a learned potential and then loosely by DFT, which in a few left the potential's cell as it was.", "The formation energy leaves out zero-point energy, which matters with so much hydrogen.", "A label such as Fr1 counts that element's sites, in the structure's order.", "The formation energy is relative to bcc Fr (a calculated form, as the solid has never been made), fcc Ca and H₂ molecules.", "Our list of phases has no other structure of this formula, so none was compared.", "Nearly all the compounds of Fr from which the hull is built are copies of like elements' compounds, so a missing competing phase is likelier than usual.", "Francium has no stable isotope, so this crystal is radioactive.", "The gap in r²SCAN is typically 20 to 30% too narrow, by our tests."], "structure": {"cell": {"a": 4.635, "c": 25.141}, "sites": [["Fr", "2a", 0, 0, 0], ["Fr", "4e", 0, 0, 0.1867], ["Ca", "4e", 0, 0, 0.4073], ["H", "2b", 0, 0, 0.5], ["H", "4e", 0, 0, 0.3165], ["H", "8g", 0, 0.5, 0.0936]], "relaxed_in": "r²SCAN", "before_relaxation": {"source": "a guess, made by putting other elements into another crystal's structure, with its cell estimated from like compounds, by learned potentials and a fit to DFT's volumes", "space_group": "I4/mmm", "cell": {"a": 4.674, "c": 25.097}, "sites": [["Fr", "2a", 0, 0, 0], ["Fr", "4e", 0, 0, 0.1857], ["Ca", "4e", 0, 0, 0.4062], ["H", "2b", 0, 0, 0.5], ["H", "4e", 0, 0, 0.3141], ["H", "8g", 0, 0.5, 0.0942]]}}, "values": {"formation_energy_eV_per_atom": -0.433, "energy_above_hull_meV_per_atom": 5, "band_gap_eV": 3.17, "gap_is_direct": true, "least_direct_gap_eV": 3.17, "density_g_per_cm3": 4.65, "volume_Å3_per_atom": 22.5, "magnetic_order": "none", "formation_energy_with_spin_orbit_eV_per_atom": -0.436, "band_gap_with_spin_orbit_eV": 3.14, "least_direct_gap_with_spin_orbit_eV": 3.14, "dimensions_of_bonding": 3, "is_polar": false, "nearest_neighbours_Å": {"Ca–H": 2.28, "Fr–H": 3.26}, "neighbours": {"Fr1": "12 H (4 at 3.28 and 8 at 3.30 Å) [FrH₁₂ cuboctahedron]", "Fr2": "9 H (1 at 3.26, 4 at 3.28 and 4 at 3.29 Å)", "Ca": "6 H (1 at 2.28, 4 at 2.32 and 1 at 2.33 Å) [CaH₆ octahedron]", "H1": "2 Ca at 2.33 Å (180° apart) and 4 Fr at 3.28 Å", "H2": "1 Ca at 2.28 Å and 5 Fr (1 at 3.26 and 4 at 3.28 Å)", "H3": "2 Ca at 2.32 Å (179° apart) and 4 Fr (2 at 3.29 and 2 at 3.30 Å)"}, "lowest_mixture_of_other_formulas": [{"formula": "Fr2CaH4", "space_group": "I4/mmm", "share_of_atoms": 0.875, "formation_energy_eV_per_atom": -0.404, "structure_is_by_analogy": true}, {"formula": "CaH2", "space_group": "Pnma", "share_of_atoms": 0.125, "formation_energy_eV_per_atom": -0.673, "structure_is_from": "the Materials Project"}], "energy_above_that_mixture_meV_per_atom": 5}, "notes_on_the_results": {"notes": ["DFT reaches this structure both by itself and after a learned potential has taken the relaxation's first steps. No distortion of lower symmetry was looked for, except any that an order of spins or orbitals brings, so the crystal may be unstable against one.", "Through its 6 H, Ca shares corners with 5 Ca (Ca–H–Ca 179 to 180°). That count leaves out Fr.", "The relaxed crystal is itself among the listed phases, one built by analogy with a form of Cs₃Ca₂H₇.", "No moments survive from a start with parallel spins.", "The band gap is direct, at the zone-boundary point k = (0.5, 0, 0.5). Here k is in the reciprocal axes of the conventional cell."]}, "run_times": {"relaxation_and_ground_state": ["The learned potential PET-MAD, first guess at the structure, which DFT may not use (12 atoms): 14 s on 4 vCPUs (AMD EPYC).", "r²SCAN single point, 4 runs (12 atoms): from 3 s (25 k-points) to 15 s (49 k-points, spin-polarised) on 4 vCPUs (AMD EPYC), summing to 39 s.", "r²SCAN relaxation, 2 runs (12 atoms): 8 s (25 k-points, 4 steps) and 18 s (49 k-points, 6 steps) on 4 vCPUs (AMD EPYC).", "r²SCAN single point with band energies, 3 runs (12 atoms, 49 k-points): from 5 s (bands at 11 k-points) to 9 s (bands at 50 k-points) on 4 vCPUs (AMD EPYC), summing to 20 s.", "r²SCAN+SOC single point with band energies (12 atoms, 25 k-points, bands at 9 k-points): 17 s on 16 vCPUs (Intel Xeon).", "Together these used 11 vCPU-minutes."]}}